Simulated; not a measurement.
{"formula": "C3H6Cl4CuN2O", "space_group": "P2_1/c", "property": "orbital make-up of the electronic states", "method": {"name": "r²SCAN+rVV10, with Löwdin's projections of the states", "program": "our DFT code", "known_error": "In our tests on 61 crystals, our DFT code and VASP agreed within 0.05 eV on a centre and 1 point on a share nine times in ten, but another choice of orbitals often changes a share by 10 to 60% of itself, and typically moves a centre by 0.1 eV, or by 0.3 for an early metal's d and 0.7 for a metal's p."}, "notes": ["Our DFT code projects the states on free atoms' orbitals, made orthogonal by Löwdin's method, and our own script averages over energy, so counts and shares are approximate.", "A shell's centre is the mean energy of the middle 80% of its filled states, over all its element's atoms, and its marks are the means around their 10% and 90% points. Its count includes its share of the bonds, so a formally empty shell has one too.", "Energies are from the valence-band top, and states are counted down to −12 eV. A shell may have gaps between its marks, so its centre is a mean and needn't be a level. Weight in a distant band can pull a mark far out, and the centre too.", "The shares of the highest filled and the lowest empty state are means over any states that are degenerate with them. Those within 0.3 eV can differ, since a flatter band nearby can outweigh that state.", "The rest of the states lies in shells that aren't named, such as most elements' outer s, or in no orbital, as between the atoms. Most metals' empty p shells aren't projected on, so their neighbours' counts and shares take in part of that weight.", "The remaining notes are on the crystal's structure and ground state.", "r²SCAN binds monovalent Cu in oxides too weakly against divalent Cu and the metal, by about 0.1 eV for each Cu atom in our test against measurement. So it makes Cu₂O unstable against CuO and Cu, though the real one is stable. r²SCAN binds monovalent Cu in halides too weakly against divalent Cu and the metal, by 0.3 to 0.5 eV for each Cu atom in our tests against measurement. So it makes the real CuCl, CuBr and CuI unstable, and halides with less Cu too stable.", "Without a U, the gap in r²SCAN+rVV10 of a compound with moments on an open d shell can be several times too narrow.", "r²SCAN+rVV10 can choose the wrong magnetic order, or give one to a crystal that really has none."], "caution": "Some of these results are doubtful; see the notes after them.", "structure": {"cell": {"a": 8.972, "b": 13.696, "c": 7.177, "beta": 98.07}, "sites": [["Cu", "4e", 0.0863, 0.239, 0.3242], ["C", "4e", 0.3024, 0.5557, 0.171], ["C", "4e", 0.4194, 0.6139, 0.1414], ["C", "4e", 0.4867, 0.5239, 0.7326], ["O", "4e", 0.0952, 0.1131, 0.8506], ["N", "4e", 0.3637, 0.0295, 0.7498], ["N", "4e", 0.4508, 0.0629, 0.2979], ["H", "4e", 0.0095, 0.081, 0.7773], ["H", "4e", 0.0902, 0.097, 0.9832], ["H", "4e", 0.1826, 0.5674, 0.1451], ["H", "4e", 0.3025, 0.0881, 0.7834], ["H", "4e", 0.3422, 0.0858, 0.3014], ["H", "4e", 0.4231, 0.6859, 0.0829], ["Cl", "4e", 0.0979, 0.0727, 0.2829], ["Cl", "4e", 0.1038, 0.741, 0.916], ["Cl", "4e", 0.2969, 0.2404, 0.5417], ["Cl", "4e", 0.364, 0.6098, 0.643]], "relaxed_in": "r²SCAN+rVV10", "starting_structure": "a measured one from the Crystallography Open Database"}, "values": {"filled_shells": {"Cu 3d": {"electrons_per_atom": 9.3, "centre_eV": -2.17, "lower_mark_eV": -3.9, "upper_mark_eV": -0.6}, "C 2p": {"electrons_per_atom": 2.5, "centre_eV": -5.8, "lower_mark_eV": -10.0, "upper_mark_eV": -1.1}, "O 2p": {"electrons_per_atom": 5.0, "centre_eV": -5.91, "lower_mark_eV": -8.9, "upper_mark_eV": -2.7}, "N 2p": {"electrons_per_atom": 3.1, "centre_eV": -6.59, "lower_mark_eV": -10.9, "upper_mark_eV": -3.2}, "H 1s": {"electrons_per_atom": 0.4, "centre_eV": -7.56, "lower_mark_eV": -9.9, "upper_mark_eV": -5.5}, "Cl 3p": {"electrons_per_atom": 5.4, "centre_eV": -2.51, "lower_mark_eV": -5.1, "upper_mark_eV": -0.8}}, "shares_within_0.3_eV_of_the_valence_band_top_percent": {"Cu 3d": 48, "Cl 3p": 48, "O 2p": 2, "C 2p": 1, "the rest": 2}, "shares_within_0.3_eV_of_the_conduction_band_bottom_percent": {"Cu 3d": 57, "Cl 3p": 33, "O 2p": 6, "the rest": 3}, "shares_of_the_highest_filled_state_percent": {"Cl 3p": 52, "Cu 3d": 45, "O 2p": 2, "the rest": 1}, "shares_of_the_lowest_empty_state_percent": {"Cu 3d": 58, "Cl 3p": 32, "O 2p": 6, "the rest": 4}}, "ground_state": {"method": "r²SCAN+rVV10", "program": "our DFT code", "energy_above_hull_meV_per_atom": 147, "magnetic_order": "antiferromagnetic"}, "notes_on_the_results": {"notes": ["What a shell has below the lowest energy that is counted, as in the 2s bands of N, O and F, is left out, so its count can be short. That limit may run through a band here, so the marks and centres of N 2p may depend on it."]}, "run_times": {"this_property": ["Our DFT code, r²SCAN+rVV10 single point with density of states (68 atoms, 36 k-points, 224-point k-mesh for the density of states, spin-polarised): 19 min on 16 vCPUs (AMD EPYC)."]}}